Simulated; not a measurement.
{"formula": "La4SiSe2S", "space_group": "P2/m", "property": "optical response and colour of a metal", "method": {"name": "r²SCAN+rVV10", "program": "dft", "known_error": "In our tests on 21 metals, its reflectance near 633 nm missed the measured one by 4 percentage points in the median, but by 19 to 28 in copper, TiN and AuAl₂, and in an earlier test by 38 in VN."}, "notes": ["The spectrum is that of independent particles, without local fields or spin–orbit coupling. The free electrons' damping isn't calculated, but taken as 0.1 eV. The transitions between bands are smeared by 0.1 eV, and their lifetimes, which would smooth peaks and dips, are left out.", "A reflectance is a flat surface's at normal incidence, and the colour is that of its mirror reflection in daylight. They and ε are means over polarisations. The film is free-standing and has that mean ε, and the sunlight is AM1.5G. The sphere is far smaller than the wavelength, and a value for a range is a mean over photon energy.", "r²SCAN+rVV10 misplaces the f levels of La, so the transitions from or to them are unreliable.", "The lowest plasmon is taken as the first energy at which ε₁ rises through zero with an ε₂ under 2, or under 5 if that zero is sharp. The strongest peak of energy loss can lie far higher. Over 8 eV ε₁ often grazes zero, so the plasmon can be many eV wide, and another zero could have counted. Its energy hasn't been tested against measurement."], "structure": {"cell": {"a": 7.403, "b": 4.294, "c": 7.492, "beta": 109.34}, "sites": [["La", "2m", 0.2522, 0, 0.7627], ["La", "2n", 0.2457, 0.5, 0.239], ["Si", "1a", 0, 0, 0], ["Se", "1f", 0, 0.5, 0.5], ["Se", "1g", 0.5, 0, 0.5], ["S", "1e", 0.5, 0.5, 0]], "relaxed_in": "r²SCAN+rVV10", "starting_structure": "a calculated one from the Alexandria database"}, "values": {"unscreened_plasma_energy_of_free_electrons_eV": 3.77, "least_unscreened_plasma_energy_over_polarisations_eV": 3.55, "polarisation_of_plasmon_and_onset": "in the direction in which the crystal conducts best", "lowest_plasmon_eV": 11.7, "interband_onset_eV": null, "reflectance_percent": {"450 nm": 25, "550 nm": 25, "633 nm": 28, "650 nm": 29}, "permittivity_at_633_nm": {"ε1": 2.7, "ε2": 6.3}, "interband_ε2": {"0.5 eV": 13, "0.75 eV": 5.0, "1 eV": 2.8, "1.25 eV": 3.1, "1.5 eV": 5.1, "2 eV": 5.9, "3 eV": 5.5, "5 eV": 6.9}, "colour_CIELAB": {"L*": 58, "a*": 3, "b*": 1, "C*": 3}, "sunlight_absorbed_by_an_opaque_piece_percent": 61, "daylight_through_a_10_nm_film_percent": 58, "width_of_hyperbolic_range_eV": 0.0, "absorption_of_a_small_sphere_in_water_um2_per_um3": {"400 to 700 nm": 18, "700 to 1350 nm": 17}, "mean_interband_ε2_from_800_to_2500_nm": 4.7}, "ground_state": {"method": "r²SCAN+rVV10", "program": "dft", "energy_above_hull_meV_per_atom": 10, "magnetic_order": "none"}, "notes_on_the_results": {"notes": ["The free electrons' plasma energy is 3.77 eV (4.0 at 3° from a, 3.8 along b and 3.5 nearly perpendicular to the ab plane). The plasmon is given for light polarised in the direction in which the crystal conducts best. That polarisation's ε₁ first rises through zero at 1.29 eV, but with an ε₂ of 3.3 that is too damped to count as a plasmon. With such a loss a zero counts only if its width is under a fifth of its energy, and this one's width is 0.32 eV. The lowest zero that is sharp, or has little loss, is the plasmon at 11.70 eV.", "Up to 8 eV, the mean ε₂ of the transitions between bands has local peaks of 6.4 at 1.8 eV and 9.2 at 5.5 eV. For light polarised in the direction in which the crystal conducts best, the ε₂ of the transitions between bands is already over 1 at 0.3 eV, the lowest energy that is looked at, so no onset is given. A clear window, in which it stays under 1 just above the plasmon, is looked for only where the plasmon lies under 5 eV.", "Between 0.5 and 5 eV, a small sphere of it in water absorbs with its most prominent peak at 1.15 eV, where its cross-section for each volume is 35 μm² per μm³ and ε is −3.3 + 2.6i for the polarisation that absorbs most. The sphere's plasmon needs ε₁ near −3.5 and a small ε₂.", "From 7.08 eV to 7.39 eV, ε₁ is negative for one polarisation and positive for another, and that is the widest of several such stretches. But to count as hyperbolic it has to be larger in size than ε₂ in both, and no such range is 0.05 eV wide. Within that stretch it comes nearest at 7.11 eV, where ε is −0.23 + 7.1i at 35° from a and 0.19 + 6.6i at 54° from c."]}, "run_times": {"this_property": ["r²SCAN+rVV10 single point with independent-particle optics (8 atoms, 250 k-points, 154 bands, k·p interpolation between the k-points): 48 s on 16 vCPUs (AMD EPYC)."]}}